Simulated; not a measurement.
{"series": "Ag in place of Al at the grain boundaries of RuAl (CsCl type)", "what_changes": "the boundary", "about": "These values are gathered from the members' own records, and the series may have further members that aren't given here. A pair of members is compared in the methods that have both. The methods disagree on it if two put it in opposite orders, each by more than any stated margin, and it's otherwise too close to tell if one is within that margin. Signs are counted likewise. A percentage is null where the mean size is within the margin. Agreement between methods doesn't show that they're right.", "quantities": [{"quantity": "segregation energy, in eV: the guest's lowest form at the boundary less its lowest in the bulk, so negative where it's bound", "methods_and_checks": ["r²SCAN relaxations, from a learned potential's search, with the other methods as single points on those structures, scaled to their own lattices. They're at 0 K, with one guest in a small periodic cell. A guest is kept to its named sort of site, in the bulk too, though it may prefer another. In our tests on 6 cases in conducting compounds, twice the area moved the lowest segregation energy by 0.03 eV on average (3% of the mean size, and at most 0.05 eV), and the change in the work of separation by 0.02 eV on average (2% of the mean size, and at most 0.03 eV). Harder searches on other potentials found a form over 0.05 eV lower, in the bulk or at the boundary, in 1 of 20 random cases, and on the faces in 1 of 20. The wider cells were of NiAl, RuAl and TiN, the searches were in those, ZrN and TaN, and neither had a silicide or an antisite. Too few measurements could be compared to pass or fail our segregation energies in conducting compounds. Against the only one, a loosely measured free energy in NiAl, r²SCAN bound the guest too strongly, by 438% of the measured size."], "members": [{"member": "Σ3 (112)[1-10] symmetric tilt boundary", "note": "A form at the boundary that relaxed about 1.4 eV lower isn't counted, since in it the guest or a host's atom moved to the other element's site. In r²SCAN, at the boundary, the cell without the guest is magnetic, which may be an artefact.", "r²SCAN": -0.63, "PBEsol": -0.58, "RPBE": -0.59}, {"member": "Σ5 (310)[001] symmetric tilt boundary", "r²SCAN": -1.67, "PBEsol": -1.58, "RPBE": -1.62}, {"member": "Σ3 (111)[1-10] symmetric tilt boundary", "r²SCAN": -1.33, "PBEsol": -1.14, "RPBE": -1.2}], "agreement": {"margin": 0.05, "all methods": {"on_each_member's_sign": {"agree": 3, "disagree": 0}, "on_each_pair's_order": {"agree": 3, "disagree": 0}}, "PBEsol against r²SCAN": {"on_each_member's_sign": {"agree": 3, "disagree": 0}, "on_each_pair's_order": {"agree": 3, "disagree": 0}, "mean_difference": 0.11, "mean_absolute_difference_as_percent_of_the_mean_size": 9.1, "mean_absolute_difference_in_changes_between_members_as_percent_of_their_mean_size": 13.5}, "RPBE against r²SCAN": {"on_each_member's_sign": {"agree": 3, "disagree": 0}, "on_each_pair's_order": {"agree": 3, "disagree": 0}, "mean_difference": 0.0733, "mean_absolute_difference_as_percent_of_the_mean_size": 6.1, "mean_absolute_difference_in_changes_between_members_as_percent_of_their_mean_size": 8.7}}}, {"quantity": "change in the ideal work of separation, in eV for each guest, when the boundary is parted into two free faces, with the guest in its lowest form on or just under either face", "methods_and_checks": ["r²SCAN relaxations, from a learned potential's search, with the other methods as single points on those structures, scaled to their own lattices. They're at 0 K, with one guest in a small periodic cell. A guest is kept to its named sort of site, in the bulk too, though it may prefer another. In our tests on 6 cases in conducting compounds, twice the area moved the lowest segregation energy by 0.03 eV on average (3% of the mean size, and at most 0.05 eV), and the change in the work of separation by 0.02 eV on average (2% of the mean size, and at most 0.03 eV). Harder searches on other potentials found a form over 0.05 eV lower, in the bulk or at the boundary, in 1 of 20 random cases, and on the faces in 1 of 20. The wider cells were of NiAl, RuAl and TiN, the searches were in those, ZrN and TaN, and neither had a silicide or an antisite. Too few measurements could be compared to pass or fail our changes to cohesion in conducting compounds. r²SCAN had the right sign for 0 of 2 guests that mechanical tests find to strengthen NiAl's boundaries, or for 2 of 2 with the guest left where the cut finds it. No other compound was checked."], "members": [{"member": "Σ3 (112)[1-10] symmetric tilt boundary", "note": "A form at the boundary that relaxed about 1.4 eV lower isn't counted, since in it the guest or a host's atom moved to the other element's site. In r²SCAN, at the boundary, the cell without the guest is magnetic, which may be an artefact. In r²SCAN, on the faces, the cell without the guest is magnetic, which may be an artefact.", "r²SCAN": -1.17, "PBEsol": -0.78}, {"member": "Σ5 (310)[001] symmetric tilt boundary", "note": "In r²SCAN, PBEsol and RPBE, on the faces, the cell without the guest is magnetic, and the guest can change its moments.", "r²SCAN": -0.23, "PBEsol": 0.01, "RPBE": -0.28}, {"member": "Σ3 (111)[1-10] symmetric tilt boundary", "note": "In r²SCAN, PBEsol and RPBE, on the faces, the cell without the guest is magnetic, and the guest can change its moments. So its faces are metastable, and the value of a guest that disturbs them is unsure by up to about 0.8 eV. "}]}]}